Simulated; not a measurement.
{"formula": "Ga17Al12", "space_group": "I-43m", "property": "relaxed structure and formation energy", "method": {"name": "r²SCAN", "program": "dft", "known_error": "On alloys and other crystals with few anions or none in our tests, it missed measured formation enthalpies by 0.05 eV per atom and volumes by 1.5% on average. Its competing phases and elements may have used any of our builds. Put on one zero, their energies agreed within 0.13 meV per atom in nine of ten, but about one magnetic run in fifty ended in another state."}, "notes": ["A learned potential took the relaxation's first steps, and DFT finished it. No distortion of lower symmetry was looked for, except any that an order of spins or orbitals brings, so the crystal may be unstable against one.", "The hull is built from a list of measured and predicted phases of these elements, in the same method. Most of those were relaxed by a learned potential and then loosely by DFT, which in a few left the potential's cell as it was.", "The states at the Fermi level are averaged over about 0.1 eV.", "A label such as Ga1 counts that element's sites, in the structure's order.", "The formation energy is relative to α-Ga and fcc Al.", "Our list of phases has no other structure of this formula, so none was compared."], "structure": {"cell": {"a": 10.011}, "sites": [["Ga", "2a", 0, 0, 0], ["Ga", "8c", 0.1571, 0.1571, 0.1571], ["Ga", "24g", 0.1387, 0.1387, 0.4426], ["Al", "24g", 0.0967, 0.0967, 0.7084]], "relaxed_in": "r²SCAN", "before_relaxation": {"source": "a calculated one from the Alexandria database", "space_group": "I-43m", "cell": {"a": 10.157}, "sites": [["Ga", "2a", 0, 0, 0], ["Ga", "8c", 0.1613, 0.1613, 0.1613], ["Ga", "24g", 0.1394, 0.1394, 0.4464], ["Al", "24g", 0.0964, 0.0964, 0.7097]]}}, "values": {"formation_energy_eV_per_atom": 0.109, "energy_above_hull_meV_per_atom": 109, "cohesive_energy_eV_per_atom": 3.04, "band_gap_eV": 0.0, "states_at_fermi_level_per_eV_per_atom": 0.36, "unenhanced_sommerfeld_coefficient_mJ_per_K2_per_mol_of_atoms": 0.84, "density_g_per_cm3": 5.0, "volume_Å3_per_atom": 17.3, "magnetic_order": "none", "dimensions_of_bonding": 3, "is_polar": false, "nearest_neighbours_Å": {"Ga–Ga": 2.72, "Ga–Al": 2.73}, "neighbours": {"Ga1": "4 Ga at 2.72 Å and 12 Al at 3.22 Å", "Ga2": "4 Ga (1 at 2.72 and 3 at 2.87 Å) and 6 Al at 2.94 Å", "Ga3": "5 Al (1 at 2.73, 2 at 2.77 and 2 at 2.83 Å) and 7 Ga (1 at 2.87, 2 at 3.01 and 4 at 3.08 Å)", "Al": "8 Ga at 2.73 to 3.22 Å and 3 Al (1 at 2.74 and 2 at 2.76 Å)"}, "lowest_mixture_of_other_formulas": [{"formula": "Ga", "share_of_atoms": 0.586}, {"formula": "Al", "share_of_atoms": 0.414}], "energy_above_that_mixture_meV_per_atom": 109}, "notes_on_the_results": {"notes": ["No lower state came from starting with parallel or opposed spins."]}, "run_times": {"relaxation_and_ground_state": ["The learned potential PET-MAD, first guess at the structure, which DFT may not use (29 atoms): 13 s on 4 vCPUs (AMD EPYC).", "r²SCAN single point, 2 runs (29 atoms): 19 s (4×4×4 k-mesh, light settings) and 32 s (3×3×3 k-mesh, spin-polarised) on 4 vCPUs (Intel Xeon).", "r²SCAN single point, 8 runs: from 12 s to 52 s (both of those: 29 atoms, 4×4×4 k-mesh, spin-polarised, light settings) on 16 vCPUs, summing to 3.1 min.", "r²SCAN relaxation (29 atoms, 5×5×5 k-mesh, 4 steps): 23 s on 16 vCPUs (Intel Xeon).", "r²SCAN single point with band energies (29 atoms, 5×5×5 k-mesh, bands at 29 k-points): 24 s on 16 vCPUs (Intel Xeon).", "Together these used 67 vCPU-minutes."]}}